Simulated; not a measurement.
{"formula": "TiRuSn", "space_group": "Pnma", "property": "Bader charges", "method": {"name": "r²SCAN, with Bader's analysis of the density", "program": "our DFT code", "known_error": "In our tests on over 100 crystals, our DFT code's and VASP's mean charges of an element differed by 0.01 e in the median, and by about 0.3 e at most, in perchlorates, where our DFT code's match a calculation with all the electrons."}, "notes": ["A Bader charge is not an oxidation state: in a salt it's usually smaller, and in an alloy it also counts how the atoms share the space.", "Our own script averages the atoms' charges, and gives any maximum of the density on a bond between two like atoms of a non-metal or metalloid to those atoms.", "Electrons between the atoms, as in an electride, count as an atom's unless the density has a maximum there.", "The values leave out spin–orbit coupling.", "The remaining notes are on the crystal's structure and ground state.", "r²SCAN puts grey tin, the reference for Sn, about 0.1 eV per atom too far below white tin, the metal (against the real difference in Mehl et al., arXiv:2010.07168). So a metal's formation energy can be about 0.1 eV too high for each Sn atom, as our fit to measured intermetallics also finds, with a wide scatter. That changes its energy above the hull only where elemental Sn is a competing phase."], "caution": "The crystal's structure or ground state is in some doubt; see the notes after the results.", "structure": {"cell": {"a": 5.624, "b": 4.483, "c": 7.954}, "sites": [["Ti", "4c", 0.0224, 0.25, 0.2678], ["Ru", "4c", 0.1833, 0.25, 0.567], ["Sn", "4c", 0.1855, 0.25, 0.9091]], "relaxed_in": "r²SCAN", "starting_structure": "a guess, made by putting other elements into a known structure and scaling its cell"}, "values": {"mean_charges_e": {"Ti": 1.22, "Ru": -1.18, "Sn": -0.04}, "mean_basin_volumes_Å3": {"Ti": 11.0, "Ru": 20.1, "Sn": 19.0}}, "ground_state": {"method": "r²SCAN", "program": "our DFT code", "energy_above_hull_meV_per_atom": 153, "magnetic_order": "ferromagnetic"}, "notes_on_the_results": {"notes": ["The remaining notes are on the crystal's structure and ground state.", "The crystal's relaxation moved far from the starting structure.", "DFT often gives a metal weak moments that the real one lacks, so this one's may not be real."]}, "run_times": {"this_property": ["Our DFT code, r²SCAN single point with Bader charges (12 atoms, 576 k-points, spin-polarised): 46 s on 16 vCPUs (AMD EPYC)."]}}